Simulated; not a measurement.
{"formula": "TiCo3H", "space_group": "Pm-3m", "property": "Bader charges", "method": {"name": "r²SCAN, with Bader's analysis of the density", "program": "our DFT code", "known_error": "In our tests on over 100 crystals, our DFT code's and VASP's mean charges of an element differed by 0.01 e in the median, and by about 0.3 e at most, in perchlorates, where our DFT code's match a calculation with all the electrons."}, "notes": ["A Bader charge is not an oxidation state: in a salt it's usually smaller, and in an alloy it also counts how the atoms share the space.", "Our own script averages the atoms' charges, and gives any maximum of the density on a bond between two like atoms of a non-metal or metalloid to those atoms.", "Electrons between the atoms, as in an electride, count as an atom's unless the density has a maximum there.", "The remaining notes are on the crystal's structure and ground state.", "r²SCAN can give a metal moments that are too large, or that the real one lacks, and can choose the wrong order.", "r²SCAN puts the magnetic metals Cr, Fe and Co too low in energy beside many of their compounds, so this crystal's energy above the hull may be too high."], "values": {"mean_charges_e": {"Ti": 1.42, "Co": -0.39, "H": -0.26}, "mean_basin_volumes_Å3": {"Ti": 8.9, "Co": 11.9, "H": 2.7}}, "structure": {"cell": {"a": 3.613}, "sites": [["Ti", "1a", 0, 0, 0], ["Co", "3c", 0, 0.5, 0.5], ["H", "1b", 0.5, 0.5, 0.5]], "relaxed_in": "r²SCAN", "starting_structure": "a calculated one from the Open Quantum Materials Database"}, "ground_state": {"method": "r²SCAN", "program": "our DFT code", "energy_above_hull_meV_per_atom": 93, "magnetic_order": "ferrimagnetic"}, "run_times": {"this_property": ["Our DFT code, r²SCAN single point with Bader charges (5 atoms, 2,048 k-points, spin-polarised): 30 s on 4 vCPUs (Intel Xeon)."]}}